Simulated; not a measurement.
{"formula": "Li3PaV2Te6", "space_group": "C2/m", "property": "magnetic ground state among collinear orders", "method": {"name": "r²SCAN+rVV10", "program": "dft", "known_error": "On insulators without a U in our tests, it told rightly whether a magnet has a net moment or is an antiferromagnet in 124 of 135, missed measured ordered moments by 0.4 μB on average, and gave an order to 9 of 22 that really have none. Its competing phases and elements may have used any of our builds. Put on one zero, their energies agreed within 0.13 meV per atom in nine of ten, but about one magnetic run in fifty ended in another state."}, "notes": ["The moments are spins alone, and a site's is that within a sphere whose radius is about 0.4 of its atom's shortest bond.", "The values with spin–orbit coupling rest on a further run, with no atom moved and the spins started along c. All the others leave it out.", "Few compounds of Pa have been made, so a missing competing phase is likelier than usual.", "Without a U, the gap in r²SCAN+rVV10 of a compound with moments on an open d shell can be several times too narrow.", "With spin–orbit coupling a gap in r²SCAN+rVV10 is usually too narrow, so it needn't be nearer the real one than the gap without."], "caution": "Some of these results are doubtful; see the notes after them.", "structure": {"cell": {"a": 7.033, "b": 12.168, "c": 7.429, "beta": 108.36}, "sites": [["Li", "2a", 0, 0, 0], ["Li", "4g", 0, 0.34, 0], ["Pa", "2d", 0, 0.5, 0.5], ["V", "4h", 0, 0.1672, 0.5], ["Te", "4i", 0.231, 0, 0.7425], ["Te", "8j", 0.2445, 0.1746, 0.2567]], "relaxed_in": "r²SCAN+rVV10", "starting_structure": "a calculated one from the Alexandria database"}, "values": {"magnetic_order": "antiferromagnetic", "kind_of_order_is_decided_in_this_method": false, "net_moment_μB_per_formula_unit": 0.0, "site_moments_μB": {"V": [2.51, -2.51]}, "with_spin_orbit": {"sizes_of_spin_moments_μB": {"V": 2.51}}, "without_it_on_the_same_k_points": {"sizes_of_spin_moments_μB": {"V": 2.51}}, "list_of_orders": [{"order": "spins opposed in none of the Pa–V pairs at 4.08 Å, none of the V–V pairs at 4.08 Å, all at 7.39 Å and all of the Pa–Pa pairs at 7.39 Å (0.5 μB on Pa)", "energy_meV_per_magnetic_atom": -1.0}, {"order": "parallel spins (0.5 μB on Pa)", "energy_meV_per_magnetic_atom": 0}, {"order": "spins opposed in 1/3 of the Pa–V pairs at 4.08 Å, 2/3 of the V–V pairs at 4.08 Å, 1/4 at 7.39 Å and none of the Pa–Pa pairs at 7.39 Å (0.2 μB on Pa)", "energy_meV_per_magnetic_atom": 3.1}, {"order": "the ground state's order (spins opposed in all of the V–V pairs at 4.08 Å and half at 7.39 Å)", "energy_meV_per_magnetic_atom": 3.2}]}, "ground_state": {"method": "r²SCAN+rVV10", "program": "dft", "energy_above_hull_meV_per_atom": 0}, "notes_on_the_results": {"notes": ["The lowest orders lie so close that the rougher and the final runs rank them differently, so the kind of order isn't decided.", "By their coarse meshes of k-points, the list's energies can be several meV off.", "Spins are opposed in all of the V–V pairs at 4.05 Å and in all at 4.07 Å. The spins form alternating (010) layers, 2.0 to 4.1 Å apart.", "This is the lowest state found from 21 collinear starts. The list's distances and energies, per V, are from rougher runs with fewer k-points, on the structure relaxed from parallel spins. With the two compared states relaxed and with the full k-points, this state lies 1.4 meV per V below parallel spins. The order that is lowest in the list ends 0.4 meV per V above this one. The list leaves out further states, from +3.3 up."]}}